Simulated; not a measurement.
{"formula": "BaSrSn", "space_group": "F-43m", "property": "elastic stiffness", "method": {"name": "r²SCAN, from the stresses under strains of about 1% with the atoms relaxed, at 0 K", "program": "dft", "known_error": "In our tests of r²SCAN on semiconductors and insulators without moments, the bulk modulus was typically 6% from the measured one (167 crystals), and the shear modulus 4%, mostly too high (57)."}, "notes": ["The constants are the independent ones, in Voigt's notation.", "The first three moduli are a polycrystal's, as Hill's means of Reuss's and Voigt's bounds, and they give the sound speeds and the Debye temperature. The hydrostatic bulk modulus is a single crystal's, in the limit of zero pressure. The minimum conductivity is Cahill's estimate of what vibrations alone would carry in the same solid fully disordered, at high temperature, and isn't the crystal's.", "An elastically stable crystal can still have unstable vibrations.", "The values leave out spin–orbit coupling."], "caution": "The crystal's structure or ground state is in some doubt; see the notes after the results.", "structure": {"cell": {"a": 8.234}, "sites": [["Ba", "4a", 0, 0, 0], ["Sr", "4b", 0.5, 0.5, 0.5], ["Sn", "4c", 0.25, 0.25, 0.25]], "relaxed_in": "r²SCAN", "starting_structure": "a calculated one from the Open Quantum Materials Database"}, "values": {"bulk_modulus_GPa": 23.9, "shear_modulus_GPa": 13.2, "young_modulus_GPa": 33.5, "poisson_ratio": 0.27, "elastically_stable": true, "elastic_constants_GPa": {"C11": 48.9, "C12": 11.4, "C44": 10.5}, "density_g_per_cm3": 4.09, "hydrostatic_bulk_modulus_GPa": 23.9, "bulk_modulus_bounds_GPa": [23.9, 23.9], "shear_modulus_bounds_GPa": [12.7, 13.8], "universal_anisotropy_index": 0.44, "bulk_over_shear_modulus": 1.8, "young_moduli_along_x_y_z_GPa": [44.6, 44.6, 44.6], "linear_compressibilities_along_x_y_z_per_TPa": [13.9, 13.9, 13.9], "longitudinal_sound_speed_km_per_s": 3.19, "transverse_sound_speed_km_per_s": 1.8, "mean_sound_speed_km_per_s": 2.0, "debye_temperature_K": 166, "minimum_lattice_thermal_conductivity_W_per_m_K": 0.29}, "ground_state": {"method": "r²SCAN", "program": "dft", "energy_above_hull_meV_per_atom": 68, "magnetic_order": "none"}, "notes_on_the_results": {"notes": ["The remaining notes are on the crystal's structure and ground state.", "The crystal lies 68 meV per atom above another structure of this formula, one built by analogy with a form of BaCaSn, in space group Pnma.", "At its size, the gap in r²SCAN is typically 20 to 40% too narrow, by our tests, and can be under half the real one."]}, "run_times": {"this_property": ["r²SCAN relaxation in a fixed cell for the elastic constants, 2 runs (3 atoms, 7×7×7 k-mesh, 4 steps): 35 to 45 s each on 4 vCPUs (Intel Xeon)."]}}